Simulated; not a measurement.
{"reaction": "[Al(C₂H₄NO₂)₂(H₂O)₂]⁺ + C₂H₄NO₂⁻ ⇌ [Al(C₂H₄NO₂)₃] + 2 H₂O", "what": "Binding of C₂H₄NO₂⁻, to give Al(III) with 3 × glycinate, at a net charge of 0", "ligand": {"name": "glycinate", "as_a_neutral_molecule": "C₂H₅NO₂", "SMILES_without_its_movable_protons,_and_with_its_donors_numbered": "[NH2:1]CC([O-:2])=[O:3]"}, "about": "An equilibrium in water at 25 °C and infinite dilution, of the sort that decides what wet etches, cleans and polishes dissolve and keep in solution. A complex here has one central atom, and is given in its lowest form found, with whatever number of bound waters that has. Ions and ligands are crossed to fill series, so many of these species would really precipitate, polymerise or react further, or form too slowly to be seen, and none of that is considered.", "series": ["Binding of C₂H₄NO₂⁻, to give M(III) with 3 × glycinate, at a net charge of 0", "Binding of L, with a charge of −1, to give Al(III) with 3 × L, at a net charge of 0", "Binding of C₂H₄NO₂⁻, to give Al(III) with n × glycinate, at a net charge of +3 − n"], "method": {"solvent": "There are two models of the water, both inside a continuum. The fuller one gives each solute 12 explicit outer waters, beyond any that are bound to its centre. The other has no outer waters. The continuum has no hydrogen bonds, and hydrates small or highly charged ions too weakly, so without outer waters a reaction that neutralises charge is often too favourable by many powers of ten.", "structures": "The learned potential OrbMol-v2, with a cheap continuum and corrections from DFT, searched the number of bound waters, the donors, the protons' places, the shape and the conformation. The lowest forms were then relaxed in B3LYP-D4 by PySCF, in C-PCM water with SMD's radii, with def2-SVP on H to F, def2-TZVP on heavier atoms (less the main groups' f functions), and diffuse functions on N, chalcogens and halogens. They were ranked by their free energy in ωB97M-V, the main method, less 8 kJ/mol for each bound water, which is our estimate of its gain from outer waters. The lowest was given outer waters, as were any close second and any likely form with one or two more bound waters, which may last only among outer ones. The lowest of those was then taken, by that method and the potential's vibrations, or by DFT's own where those were in doubt. It's used in every method. The model with no outer waters uses the form from which that cluster was begun, which needn't be its own lowest. Except under its clusters, a species is described below as it is with no outer waters.", "outer_waters": "The learned potential searched about 250 arrangements of the outer waters on that form, and B3LYP-D4 relaxed the whole of the likeliest cluster in which the solute keeps its protons and ligands. Its vibrations are from one-sided differences of DFT's forces, less the potential's estimate of their anharmonic error. A solute X has the chemical potential of X(H₂O)₁₂, less that of (H₂O)₁₂ at a twelfth of the liquid's concentration. One minimum so stands for the liquid's many arrangements. Bound waters may come off as it relaxes, which leaves more than 12 outer ones, and those further ones are subtracted at water's own chemical potential. The solute's conformation isn't searched again among the waters, so it may keep an inner hydrogen bond that they would really open. A free ligand, or an ion with only water's ligands, usually has the mean of two or three independent searches. Any CCSD(T) value with outer waters is ωB97M-V's, plus what CCSD(T) changes in the reaction without them, in which each proton is for this counted as H₃O⁺ less H₂O. There is none if a species has another form among the waters.", "free_energies": "All methods share the terms for nuclear motion: a rigid rotor with B3LYP-D4's unscaled harmonic vibrations, from differences of its forces, with Grimme's free-rotor entropy for modes under about 100 cm⁻¹. Small imaginary wavenumbers, which waters' nearly free turns often give, count as real. The terms include the spin's multiplicity and the symmetry number, which for a complex and its clusters is that of its donors on the nearest ideal polyhedron, halved if it's chiral and its ligand isn't. A linear complex has the whole molecule's, if that is larger. Other forms, conformers and orbital degeneracy aren't counted. Solutes are at 1 mol/L, and water is the pure liquid.", "energies": "Final energies are single points by PySCF, in the def2-TZVPD basis with density fitting, in SMD's continuum of water at 25 °C, with SMD18's radii for Br and I and at least 2 Å for each metal. Elements past Kr have def2's scalar-relativistic core potentials, and there is no other relativity, no spin–orbit coupling and no counterpoise correction. The second continuum is C-PCM, with 1.2 times the van der Waals radii (1.32 Å for H, and at least 2.4 Å for metals) and no surface tensions. The values in a vacuum are on the same structures. There most ions with two or more negative charges don't bind their last electrons, which only the basis holds in. CCSD(T) is a composite estimate of its basis limit in a vacuum, with ωB97M-V's solvation energy added: Hartree–Fock in quadruple zeta, MP2's correlation extrapolated from triple and quadruple zeta (both by PySCF), and Psi4's DLPNO-CCSD(T) less its local MP2 in triple zeta, with its normal cut-offs, but for a tight one on pairs and looser ones on triples. The bases are jun-cc-pV(n+d)Z for H, B to F and Al to Cl, cc-pwCVnZ for the d block, and aug-cc-pwCVnZ less its highest diffuse shell for the heavier p block, with core potentials from Cu on. The d block's outer cores and the heavier p block's d shells are correlated, and other cores are frozen. On 14 small reactions of ours, the local approximation was 0.014 eV (0.6% of their mean size) from canonical CCSD(T) on average, and at most 0.04 eV (3%), and bound every complex a little too weakly.", "water": "With outer waters, a water molecule's chemical potential is the step from (H₂O)₁₂ to (H₂O)₁₃, by the means of about 16 searches of each. Without them, it's that of one molecule in the continuum, at 55.34 mol/L.", "properties": "Charges, spins and Wiberg's bond orders are of ωB97M-V's orbitals in SMD, in intrinsic atomic orbitals that are built on the free atoms' Hartree–Fock orbitals. The frontier levels are that calculation's too, where the lowest empty one is often a diffuse state, and the dipole is about the centre of mass.", "tests": "Of 464 species that were searched again with twice the starts, 13 came out over 14 kJ/mol lower with outer waters, which is 2.5 powers of ten in a constant, and 13 as much higher. The largest fall was 25 kJ/mol. Of 925 searches of outer waters on ions that had several, 1 ended over 25 kJ/mol above their middle one, or the lower of two. Such a stray is left out, but wouldn't be noticed in a complex with a ligand, which nearly always has only one. In 189 reactions with no outer waters, ωB97M-V/def2-QZVPPD was 2.9 kJ/mol from the main method on average (4.2% of their free energies' mean size). In 189 reactions with no outer waters, ωB97M-V by Psi4 was 0.9 kJ/mol from the main method on average (1.3% of their free energies' mean size).", "runs": "The runs below include those on rival forms, whose warnings needn't apply to the forms that are used."}, "results": [{"model": "with 12 outer waters", "equation": "[Al(C₂H₄NO₂)₂(H₂O)₂]⁺ + C₂H₄NO₂⁻ ⇌ [Al(C₂H₄NO₂)₃] + 2 H₂O", "known_error": "Against 553 binding constants that were measured, or follow from measured constants, ωB97M-V's values with 12 outer waters were 2.5 powers of ten off on average (50% of their mean size), with a mean error of +1.8. The other methods' average misses were: PBE0-D3(BJ) 3.3, r²SCAN-D4 2.9, CCSD(T) 2.5 (on 131). Between like-charged cases that differ only in the ion or the ligand, the 2741 changes were off by 67% of their measured mean size, and 92% of the 1754 of a power of ten or more had the right sign. Within one oxidation state, the 2708 changes were off by 67% of their measured mean size, and 92% of the 1736 of a power of ten or more had the right sign. The check of ωB97M-V, whose marks were 2 powers of ten, 50% and 85%, was missed. For the 172 with a ligand that we class, like this one, as binding by two donors, the mean error was +2.3, with a standard deviation of 1.8. For the 47 with this case's charges, the mean error was +0.0, with a standard deviation of 2.1. For the 10 with this ion, the mean error was +3.8, with a standard deviation of 4.7. For the 20 with this ligand, the mean error was +0.5, with a standard deviation of 1.9.", "scatter": "Independent searches of one solute's outer waters scatter by about 6 kJ/mol, which here is a standard deviation of about 1.5 in the value.", "log₁₀ K of binding": {"ωB97M-V": 3.5, "PBE0-D3(BJ)": 4.2, "r²SCAN-D4": 1.8, "CCSD(T)": 3.8}, "agreement": "The 4 methods agree in sign, and span 2.4, or 69% of ωB97M-V's value. They share the structures and the model of the water, whose errors aren't in that spread."}, {"model": "with no outer waters", "equation": "[Al(C₂H₄NO₂)₂(H₂O)₂]⁺ + C₂H₄NO₂⁻ ⇌ [Al(C₂H₄NO₂)₃] + 2 H₂O", "known_error": "Against 553 binding constants that were measured, or follow from measured constants, ωB97M-V's values with no outer waters were 9.3 powers of ten off on average (185% of their mean size), with a mean error of +9.3. The other methods' average misses were: PBE0-D3(BJ) 10.0, r²SCAN-D4 10.1, LC-ωPBE-D3(BJ) 10.4, CCSD(T) 9.1 (on 188). Between like-charged cases that differ only in the ion or the ligand, the 2741 changes were off by 121% of their measured mean size, and 93% of the 1754 of a power of ten or more had the right sign. Within one oxidation state, the 2708 changes were off by 120% of their measured mean size, and 93% of the 1736 of a power of ten or more had the right sign. The check of ωB97M-V, whose marks were 2 powers of ten, 50% and 85%, was missed. For the 172 with a ligand that we class, like this one, as binding by two donors, the mean error was +9.8, with a standard deviation of 4.6. For the 47 with this case's charges, the mean error was +7.4, with a standard deviation of 4.2. For the 10 with this ion, the mean error was +20.4, with a standard deviation of 11.9. For the 20 with this ligand, the mean error was +7.0, with a standard deviation of 3.0.", "log₁₀ K of binding": {"ωB97M-V": 15.3, "PBE0-D3(BJ)": 15.8, "r²SCAN-D4": 14.9, "LC-ωPBE-D3(BJ)": 16.8, "CCSD(T)": 15.6}, "agreement": "The 5 methods agree in sign, and span 1.9, or 12% of ωB97M-V's value. They share the structures and the model of the water, whose errors aren't in that spread.", "in_another_continuum": {"ωB97M-V in C-PCM": 20.0}}], "free_energy's_parts_kJ_per_mol": {"ωB97M-V energy in a vacuum": -530.1, "ωB97M-V SMD solvation": 447.5, "B3LYP-D4 nuclear motion, with spin and symmetry": -4.6, "total with no outer waters": -87.3, "ωB97M-V change to the model with outer waters": 67.4, "total with 12 outer waters": -19.9}, "species": [{"species": "[Al(C₂H₄NO₂)₂(H₂O)₂]⁺", "spin": "singlet", "coordination_number": 6, "shape": "octahedral", "opposite_each_other": ["H₂O and amine N of C₂H₄NO₂", "H₂O and amine N of C₂H₄NO₂", "carboxyl O of C₂H₄NO₂ and carboxyl O of C₂H₄NO₂"], "bonds_to_the_centre": [{"donor": "carboxyl O of C₂H₄NO₂", "B3LYP-D4_lengths_Å": [1.85, 1.85], "ωB97M-V_bond_orders": [0.44, 0.44]}, {"donor": "amine N of C₂H₄NO₂", "B3LYP-D4_lengths_Å": [2.028, 2.028], "ωB97M-V_bond_orders": [0.36, 0.36]}, {"donor": "H₂O", "B3LYP-D4_lengths_Å": [1.955, 1.957], "ωB97M-V_bond_orders": [0.35, 0.35]}], "ωB97M-V_charges_e": {"Al": 1.46, "C₂H₄NO₂, on average": -0.45, "H₂O, on average": 0.22}, "most_positive_proton": {"on": "O", "ωB97M-V_charge_e": 0.451, "B3LYP-D4_bond_length_Å": 0.972}, "ωB97M-V_levels_eV": {"highest filled": -10.484, "lowest empty": 0.494}, "ωB97M-V_dipole_D": 3.62, "ωB97M-V_SMD_solvation_energy_kJ_per_mol": -430.4, "CCSD_T1_diagnostic": 0.0134, "B3LYP-D4_zero_point_energy_kJ_per_mol": 510.2, "symmetry_number": 1.0, "searched": {"relaxations by the learned potential": 792, "constitutions ranked by DFT": 96, "forms that DFT began to relax": 21}, "other_forms": [{"form": "[Al(C₂H₄NO₂)(C₂H₅NO₂)(OH)(H₂O)₂]⁺", "spin": "singlet", "shape": "octahedral", "donors": {"carboxyl O of C₂H₅NO₂": 1, "amine N of C₂H₄NO₂": 1, "carboxyl O of C₂H₄NO₂": 1, "H₂O": 2, "OH": 1}, "the_ligands'_movable_protons_are_on": {"amine N": 1}, "free_energy_above_it_with_no_outer_waters_kJ_per_mol": {"ωB97M-V": 17.6, "PBE0-D3(BJ)": 17.6, "r²SCAN-D4": 9.5, "LC-ωPBE-D3(BJ)": 22.5}}], "forms_compared_with_outer_waters": {"about": "Each is from its own search, and as DFT left it. Their free energies are by ωB97M-V and the learned potential's vibrations, and are unsure by about 10 kJ/mol. ", "forms": [{"form": "[Al(C₂H₄NO₂)₂(H₂O)₂]⁺", "spin": "singlet", "shape": "octahedral", "donors": {"amine N of C₂H₄NO₂": 2, "carboxyl O of C₂H₄NO₂": 2, "H₂O": 2}, "free_energy_kJ_per_mol": 0}, {"form": "[Al(C₂H₄NO₂)(C₂H₅NO₂)(OH)(H₂O)₂]⁺", "spin": "singlet", "shape": "octahedral", "donors": {"carboxyl O of C₂H₅NO₂": 1, "amine N of C₂H₄NO₂": 1, "carboxyl O of C₂H₄NO₂": 1, "H₂O": 2, "OH": 1}, "the_ligands'_movable_protons_are_on": {"amine N": 1}, "free_energy_kJ_per_mol": 11}]}, "its_clusters_with_outer_waters": [{"hydrogen_bonds_given_to_the_outer_waters": 7, "hydrogen_bonds_taken_from_them": 2, "ωB97M-V_charge_on_them_e": 0.35, "B3LYP-D4_bonds_to_the_centre_Å": {"carboxyl O of C₂H₄NO₂": [1.863, 1.864], "amine N of C₂H₄NO₂": [2.031, 2.051], "H₂O": [1.896, 1.932]}, "ωB97M-V_chemical_potential_less_that_with_no_outer_waters_kJ_per_mol": -48.9}]}, {"species": "C₂H₄NO₂⁻", "spin": "singlet", "most_positive_proton": {"on": "N", "ωB97M-V_charge_e": 0.298, "B3LYP-D4_bond_length_Å": 1.021}, "ωB97M-V_most_negative_donor's_charge_e": -0.8, "ωB97M-V_levels_eV": {"highest filled": -9.152, "lowest empty": 1.204}, "ωB97M-V_dipole_D": 8.14, "ωB97M-V_SMD_solvation_energy_kJ_per_mol": -314.9, "CCSD_T1_diagnostic": 0.0159, "B3LYP-D4_zero_point_energy_kJ_per_mol": 174.2, "symmetry_number": 1, "searched": {"relaxations by the learned potential": 132, "constitutions ranked by DFT": 1, "forms that DFT began to relax": 1}, "its_clusters_with_outer_waters": [{"hydrogen_bonds_given_to_the_outer_waters": 0, "hydrogen_bonds_taken_from_them": 6, "ωB97M-V_charge_on_them_e": -0.44, "ωB97M-V_chemical_potential_less_that_with_no_outer_waters_kJ_per_mol": -21.5}, {"hydrogen_bonds_given_to_the_outer_waters": 0, "hydrogen_bonds_taken_from_them": 6, "ωB97M-V_charge_on_them_e": -0.46, "ωB97M-V_chemical_potential_less_that_with_no_outer_waters_kJ_per_mol": -17.7}, {"hydrogen_bonds_given_to_the_outer_waters": 0, "hydrogen_bonds_taken_from_them": 5, "ωB97M-V_charge_on_them_e": -0.42, "ωB97M-V_chemical_potential_less_that_with_no_outer_waters_kJ_per_mol": -10.9}]}, {"species": "[Al(C₂H₄NO₂)₃]", "spin": "singlet", "coordination_number": 6, "shape": "octahedral", "opposite_each_other": ["amine N of C₂H₄NO₂ and amine N of C₂H₄NO₂", "amine N of C₂H₄NO₂ and carboxyl O of C₂H₄NO₂", "carboxyl O of C₂H₄NO₂ and carboxyl O of C₂H₄NO₂"], "bonds_to_the_centre": [{"donor": "carboxyl O of C₂H₄NO₂", "B3LYP-D4_lengths_Å": [1.883, 1.885, 1.888], "ωB97M-V_bond_orders": [0.42, 0.42, 0.41]}, {"donor": "amine N of C₂H₄NO₂", "B3LYP-D4_lengths_Å": [2.029, 2.032, 2.046], "ωB97M-V_bond_orders": [0.36, 0.36, 0.35]}], "ωB97M-V_charges_e": {"Al": 1.4, "C₂H₄NO₂, on average": -0.47}, "most_positive_proton": {"on": "N", "ωB97M-V_charge_e": 0.349, "B3LYP-D4_bond_length_Å": 1.023}, "ωB97M-V_levels_eV": {"highest filled": -10.236, "lowest empty": 0.649}, "ωB97M-V_dipole_D": 13.52, "ωB97M-V_SMD_solvation_energy_kJ_per_mol": -236.2, "CCSD_T1_diagnostic": 0.0146, "B3LYP-D4_zero_point_energy_kJ_per_mol": 564.4, "symmetry_number": 0.5, "searched": {"relaxations by the learned potential": 352, "constitutions ranked by DFT": 32, "forms that DFT began to relax": 9}, "other_forms": [{"form": "[Al(C₂H₄NO₂)₂(C₂H₅NO₂)(OH)]", "spin": "singlet", "shape": "octahedral", "donors": {"amine N of C₂H₄NO₂": 2, "carboxyl O of C₂H₄NO₂": 2, "carboxyl O of C₂H₅NO₂": 1, "OH": 1}, "the_ligands'_movable_protons_are_on": {"amine N": 1}, "free_energy_above_it_with_no_outer_waters_kJ_per_mol": {"ωB97M-V": 27.2, "PBE0-D3(BJ)": 26.6, "r²SCAN-D4": 17.5, "LC-ωPBE-D3(BJ)": 31.6}}], "B3LYP-D4_harmonic_wavenumbers_cm⁻¹": "37 51 66 73 77 80 139 159 193 203 238 246 258 276 293 422 430 452 461 479 494 531 535 544 587 589 596 631 641 677 737 743 753 929 930 936 944 947 951 1065 1066 1069 1122 1124 1137 1162 1165 1167 1318 1321 1321 1342 1343 1347 1376 1381 1386 1423 1424 1430 1579 1584 1597 1672 1678 1686 3085 3086 3086 3148 3148 3148 3476 3479 3482 3537 3539 3542", "B3LYP-D4_atoms_Å": "Al 0.000 0.000 0.000; N 1.369 -0.576 1.386; C 2.421 0.460 1.478; C 1.918 1.773 0.885; O 0.823 1.683 0.206; O 2.555 2.817 1.043; H 1.786 -1.485 1.173; H 0.912 -0.687 2.296; H 2.755 0.621 2.512; H 3.295 0.149 0.886; N -0.914 -1.829 0.036; C -1.895 -1.886 1.141; C -2.149 -0.483 1.684; O -1.343 0.429 1.248; O -3.053 -0.279 2.499; H -1.383 -1.996 -0.859; H -0.231 -2.587 0.121; H -2.846 -2.337 0.825; H -1.494 -2.491 1.967; N -1.081 0.746 -1.546; C -0.236 0.765 -2.760; C 0.953 -0.177 -2.584; O 1.146 -0.597 -1.377; O 1.668 -0.472 -3.545; H -1.925 0.191 -1.715; H -1.414 1.688 -1.325; H -0.799 0.487 -3.661; H 0.169 1.776 -2.913", "its_clusters_with_outer_waters": [{"hydrogen_bonds_given_to_the_outer_waters": 5, "hydrogen_bonds_taken_from_them": 6, "ωB97M-V_charge_on_them_e": -0.18, "B3LYP-D4_bonds_to_the_centre_Å": {"carboxyl O of C₂H₄NO₂": [1.88, 1.899, 1.908], "amine N of C₂H₄NO₂": [2.012, 2.016, 2.035]}, "ωB97M-V_chemical_potential_less_that_with_no_outer_waters_kJ_per_mol": -16.3}], "the_first_cluster's_B3LYP-D4_atoms_Å": "Al 0.000 0.000 0.000; N 1.325 -0.577 1.433; C 2.207 0.556 1.790; C 1.659 1.848 1.200; O 0.713 1.705 0.343; O 2.120 2.950 1.534; H 1.893 -1.377 1.141; H 0.803 -0.884 2.258; H 2.318 0.664 2.877; H 3.208 0.397 1.362; N -0.834 -1.830 -0.134; C -1.868 -2.005 0.902; C -2.245 -0.649 1.479; O -1.399 0.295 1.250; O -3.285 -0.489 2.136; H -1.286 -1.900 -1.060; H -0.142 -2.594 -0.101; H -2.765 -2.508 0.516; H -1.476 -2.609 1.735; N -1.080 0.818 -1.488; C -0.196 1.053 -2.642; C 1.012 0.129 -2.563; O 1.223 -0.403 -1.407; O 1.725 -0.062 -3.558; H -1.840 0.191 -1.775; H -1.516 1.696 -1.163; H -0.708 0.906 -3.602; H 0.186 2.084 -2.618; O -2.357 -1.622 -2.640; H -1.695 -1.874 -3.334; H -3.109 -2.218 -2.768; O -3.884 2.326 1.940; H -3.832 1.348 1.970; H -3.094 2.584 2.463; O -0.420 -2.279 -4.435; H 0.158 -2.934 -3.965; H 0.147 -1.499 -4.543; O 5.310 -2.611 -2.138; H 4.670 -2.505 -2.885; H 5.544 -3.552 -2.138; O -5.057 -2.570 2.578; H -4.545 -3.299 2.959; H -4.395 -1.858 2.418; O -1.278 2.526 3.013; H -0.910 3.254 2.467; H -1.225 1.740 2.430; O 1.290 -3.873 -0.416; H 1.496 -4.671 0.092; H 2.084 -3.282 -0.329; O -0.207 4.475 1.260; H -0.121 5.400 1.534; H 0.704 4.100 1.274; O 3.317 -2.231 -3.960; H 2.796 -1.406 -3.782; H 3.503 -2.221 -4.911; O 3.253 -2.008 -0.390; H 4.033 -2.246 -0.945; H 2.711 -1.401 -0.936; O -2.305 3.269 -0.306; H -2.895 2.917 0.393; H -1.580 3.705 0.188; O 1.298 -4.018 -3.209; H 2.088 -3.482 -3.445; H 1.268 -4.010 -2.225"}], "run_times": ["a search by a learned potential (OrbMol-v2, with a cheap continuum), with single points and forces by B3LYP-D4 in C-PCM water in PySCF, 4 runs (31 to 37 atoms): 852 to 1,671 s each on 16 vCPUs (AMD EPYC, Intel Xeon).", "relaxation of the likeliest forms by B3LYP-D4 in C-PCM water, in PySCF, 2 runs (28 atoms): 748 to 791 s each on 8 vCPUs (AMD EPYC, Intel Xeon).", "relaxation of the likeliest forms by B3LYP-D4 in C-PCM water, in PySCF, 2 runs (31 to 34 atoms): 328 to 1,041 s each on 16 vCPUs (Intel Xeon).", "a search by a learned potential (OrbMol-v2, with a cheap continuum), with single points by B3LYP-D4 in C-PCM water in PySCF, 2 runs (3 to 9 atoms): 18 to 51 s each on 8 vCPUs (AMD EPYC).", "relaxation of the likeliest forms by B3LYP-D4 in C-PCM water, in PySCF, 2 runs (3 to 9 atoms): 17 to 30 s each on 4 vCPUs (AMD EPYC).", "vibrations by B3LYP-D4 in C-PCM water, in PySCF, 2 runs (3 to 9 atoms): 5 to 64 s each on 4 vCPUs (AMD EPYC, Intel Xeon).", "def2-TZVPD single points in PySCF, in four functionals in SMD water, and in ωB97M-V also in C-PCM and a vacuum, 7 runs (3 to 25 atoms): 11 to 1,388 s each on 4 vCPUs (AMD EPYC).", "def2-TZVPD single points in PySCF, in four functionals in SMD water, and in ωB97M-V also in C-PCM and a vacuum, 7 runs (28 to 31 atoms): 726 to 1,180 s each on 8 vCPUs (AMD EPYC).", "vibrations by B3LYP-D4 in C-PCM water, in PySCF, 4 runs (25 to 31 atoms): 859 to 1,697 s each on 16 vCPUs (AMD EPYC).", "a search of outer waters by a learned potential (OrbMol-v2, with a cheap continuum), 6 runs (45 to 64 atoms): 724 to 1,543 s each on 32 vCPUs (AMD EPYC, Intel Xeon).", "relaxation with outer waters by B3LYP-D4 in C-PCM water, in PySCF, 4 runs (45 to 61 atoms): 525 to 1,151 s each on 16 vCPUs (AMD EPYC, Intel Xeon).", "def2-TZVPD single points in PySCF, in three functionals in SMD water, 3 runs (61 to 64 atoms): 992 to 1,483 s each on 32 vCPUs (AMD EPYC, Intel Xeon).", "relaxation with outer waters by B3LYP-D4 in C-PCM water, in PySCF, 2 runs (64 atoms): 1,062 to 1,606 s each on 32 vCPUs (AMD EPYC).", "vibrations with outer waters by B3LYP-D4 in C-PCM water, in PySCF, 10 runs (45 to 64 atoms): 1,414 to 5,384 s each on 32 vCPUs (AMD EPYC, Intel Xeon).", "def2-TZVPD single points in PySCF, in three functionals in SMD water, 3 runs (45 atoms): 602 to 894 s each on 16 vCPUs (AMD EPYC)."]}